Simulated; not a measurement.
{"title": "GeH₃* → GeH₂* + H*, at the two atoms of one dimer (Si–GeH₃ and Si–H) on Si(001)-2×1, strained by −3.0% in its plane", "sort": "decomposition of an adsorbed fragment", "process": "epitaxy on Si from the vapour, or its doping, pretreatment or contamination", "equation": "GeH₃* → GeH₂* + H*", "surface": "Si(001)-2×1, strained by −3.0% in its plane: rows of dimers, eight to a cell. It is clean but for the reacting site. The site is the two atoms of one dimer (Si and Si), of which the first bears GeH₃ and the second H. In the equation, * marks a group on the surface.", "series": [{"series": "decomposition of an adsorbed fragment, as the strain changes (reaction: GeH₃* → GeH₂* + H*; crystal: Si; face: (001)-2×1; cover of the other sites: none; other atom's group: H; at the two atoms of one dimer (Si–GeH₃ and Si–H))", "what_changes": "the strain", "here": "strained by −3.0% in its plane"}, {"series": "decomposition of an adsorbed fragment, as the reaction changes (crystal: Si; face: (001)-2×1; cover of the other sites: none; site: the two atoms of one dimer; other atom's group: H; strain: strained by −3.0% in its plane)", "what_changes": "the reaction", "here": "GeH₃* → GeH₂* + H*, at the two atoms of one dimer (Si–GeH₃ and Si–H)"}, {"series": "decomposition of an adsorbed fragment, as the crystal changes (reaction: GeH₃* → GeH₂* + H*; face: (001)-2×1; cover of the other sites: none; site: the two atoms of one dimer; other atom's group: H; strain: strained by −3.0% in its plane)", "what_changes": "the crystal", "here": "Si, at the two atoms of one dimer (Si–GeH₃ and Si–H)"}], "method": {"slab": "The slab has 7 atomic layers, and was built, before its strain, at the bulk's r²SCAN+rVV10 lattice constants. Its lowest two layers are held, as is the underside's ending of H. The top's reconstruction and cover were chosen, and weren't tested against others. For this record DFT relaxed all but the 64 held atoms of the slab's 149 (GeSi₁₁₂H₃₆), in a periodic cell of 14.91 by 14.91 Å at 90° (2.22 nm²) that is 25 Å high.", "dft": "Plane-wave PAW DFT in our DFT code, with a cutoff of 510 eV (around which the plane waves fade out), the single k-point (0.25, 0.25), Gaussian smearing of 0.02 eV and a dipole correction. Structures were converged on r²SCAN+rVV10's own forces, to 0.03 eV/Å unless a doubt says otherwise, by our optimiser, in which a learned potential only chooses the next point. Each energy is then a single point with a search for lower electronic states, magnetic ones included. The values in HSE06-D3(BJ), rev-vdW-DF2 and RPBE are such single points on r²SCAN+rVV10's structures, and not those methods' own minima or saddles. RPBE has no dispersion term, so can put a state that dispersion binds, as it does a large adsorbed molecule, far too high.", "search": "Paths were searched with the potential PET-MAD (PET-MAD-S 1.6, learned from r²SCAN without spin), with D3(BJ) added. From 13 choices of reacting atoms it relaxed 98 poses with the bonds half made, tried to climb from 14 of them to saddles, and drove the bonds from 10 other starts, and found 12 paths, repeats included. The choices were of these sorts: the group's H moves to a surface Si atom that is two bonds from its site, and its Ge atom bonds to a surface Si atom that is bonded to its site; the group's H moves to a surface Si atom that is two bonds from its site, and its Ge atom bonds to a surface Si atom that is two bonds from its site; the group's H moves to a surface Si atom that is two bonds from its site, and its Ge atom bonds to a surface Si atom that is three or more bonds from its site; the group's H moves to a surface Si atom that is three or more bonds from its site, and its Ge atom bonds to a surface Si atom that is bonded to its site; the group's H moves to a surface Si atom that is three or more bonds from its site, and its Ge atom bonds to a surface Si atom that is two bonds from its site; the group's H moves to a surface Si atom that is three or more bonds from its site, and its Ge atom bonds to a surface Si atom that is three or more bonds from its site. 5 of the lowest paths were then tried in DFT. The record gives one that runs downhill from the gas if there is one, and otherwise the lowest, preferring those without side reactions. Each saddle has a negative curvature in DFT, and was followed down on both sides. A lower path, or another reaction altogether, may exist.", "zero_point_terms": "They are harmonic, from the vibrations of 14 atoms at and around the reacting bonds, with all the others held. Each is for r²SCAN+rVV10's own states, and needn't suit a method whose value is between others.", "warnings": "The optimiser's points go through the program's interface for dynamics, which can warn of a trajectory's energy whenever the search jumps to an unrelated structure. A real change of electronic state at a given structure shows against its single point, and is then listed as a doubt."}, "known_errors": ["This sort of step missed our check against measurements. Against a barrier that we estimated from the measured lifetime of SiH₃ on Si(001) and an assumed prefactor, with zero-point terms added and the lowest of our mechanisms, r²SCAN+rVV10 was 0.34 eV too low (36% of its size). On the same structures the error was 0.34 eV (37%) in HSE06-D3(BJ), 0.53 eV (56%) in rev-vdW-DF2, 0.40 eV (43%) in RPBE.", "In 94 random steps of this kind, a second search with two to four times the tries found a path more than 0.1 eV lower, or one with no barrier, in 6, where barriers averaged 1.0 eV. Six slower ones hadn't ended, and neither search can find a mechanism that wasn't among its routes.", "On our structures, mostly of non-metals, VASP's single points repeated 133 of r²SCAN+rVV10's barriers to 0.008 eV on average (1% of their mean size), and 159 reaction energies to 0.012 eV (1%). A finer k-mesh moved such values by under 0.01 eV on average (under 1%), and by 0.17 eV at most.", "Energies are electronic ones, extrapolated to no smearing, with no zero-point, thermal or entropy terms and no spin–orbit coupling. They hold for this slab and coverage, and the slab's size wasn't varied for this case."], "doubts": ["Some of these results are doubtful; see the notes after them."], "reacting_bonds": {"site_and_mechanism": "the group's H moves to a surface Si atom that is two bonds from its site, and its Ge atom bonds to a surface Si atom that is bonded to its site", "bonds_to_form": ["H148–Si7", "Ge146–Si12"], "bonds_to_break": ["Ge146–H148"], "bonds_free_to_break_or_stay": ["Si11–Si12"]}, "outcome": "Two saddles were found on the path.", "values": [{"quantity": "barrier", "definition": "The energy of saddle 1 less that of the surface before the step. It's the path's largest rise from a minimum to a later saddle. The path itself starts 0.18 eV above the latter, and no barrier between those two was calculated.", "eV": {"r²SCAN+rVV10": 0.71, "HSE06-D3(BJ)": 0.82, "rev-vdW-DF2": 0.82, "RPBE": 0.89}, "agreement": "The slab's 3 methods with dispersion span 0.11 eV, or 15% of r²SCAN+rVV10's value.", "zero_point_term_to_add_eV": {"r²SCAN+rVV10": -0.11}}, {"quantity": "reverse barrier", "definition": "The energy of saddle 1 less that of the path's end. It's the largest such rise on the way back from the path's end.", "eV": {"r²SCAN+rVV10": 0.75, "HSE06-D3(BJ)": 0.83, "rev-vdW-DF2": 0.63, "RPBE": 0.52}, "agreement": "The slab's 3 methods with dispersion span 0.20 eV, or 27% of r²SCAN+rVV10's value.", "zero_point_term_to_add_eV": {"r²SCAN+rVV10": -0.12}}, {"quantity": "reaction energy", "definition": "The energy of the path's end less that of the surface before the step. It's negative where the step releases energy. The product is the minimum in which this path ends, relaxed again from a start with unpaired spins, and may not be the lowest.", "eV": {"r²SCAN+rVV10": -0.04, "HSE06-D3(BJ)": -0.01, "rev-vdW-DF2": 0.19, "RPBE": 0.37}, "agreement": "The slab's 3 methods with dispersion disagree on the sign, and span 0.23 eV. RPBE, without dispersion, has the opposite sign to r²SCAN+rVV10.", "zero_point_term_to_add_eV": {"r²SCAN+rVV10": 0.01}}, {"quantity": "reaction energy to the lowest product found", "definition": "The same equation's energy, to the lowest product of a separate search over sites and conformers, which was built by rule and relaxed by DFT. No path to that product was calculated. This case's series take this value. Its route or site, before it relaxed: the group's Ge atom bridges to a Si atom of the next dimer along the row, and what it loses takes that dimer's other atom. In it Si15 is bonded to Si27, Si31, Si16 and Ge146; Si16 is bonded to H147, Si28, Si32 and Si15; Ge146 is bonded to H149, H148, Si11 and Si15; H147 is bonded to Si16.", "eV": {"r²SCAN+rVV10": -1.09, "HSE06-D3(BJ)": -1.05, "rev-vdW-DF2": -0.97, "RPBE": -0.87}, "agreement": "The slab's 3 methods with dispersion agree on the sign, and span 0.12 eV, or 11% of r²SCAN+rVV10's value. RPBE, without dispersion, has the same sign as r²SCAN+rVV10."}], "rate_constants": {"about": "log₁₀ of rates in s⁻¹ over one saddle at one site, by harmonic transition-state theory. Each takes its method's energies, and r²SCAN+rVV10's quantum vibrations of the atoms that the zero-point terms cover, with those under 50 cm⁻¹ raised to that. The spread is that of the methods with dispersion. It isn't the whole error, since tunnelling, other paths, anharmonic motion and the other atoms' entropy are left out. None is given where a barrier is too low for the theory, or from a molecule that the method binds by under 3kT. They haven't been checked against measurements, and aren't rates of growth or etching.", "tables": [{"of": "From the surface before the step over saddle 1.", "rates": [{"celsius": 400, "log10_per_second": {"r²SCAN+rVV10": 8.0, "HSE06-D3(BJ)": 7.2, "rev-vdW-DF2": 7.1, "RPBE": 6.6}, "spread_in_decades": 0.9}, {"celsius": 600, "log10_per_second": {"r²SCAN+rVV10": 9.1, "HSE06-D3(BJ)": 8.4, "rev-vdW-DF2": 8.4, "RPBE": 8.1}, "spread_in_decades": 0.7}, {"celsius": 800, "log10_per_second": {"r²SCAN+rVV10": 9.8, "HSE06-D3(BJ)": 9.3, "rev-vdW-DF2": 9.3, "RPBE": 8.9}, "spread_in_decades": 0.5}, {"celsius": 1000, "log10_per_second": {"r²SCAN+rVV10": 10.3, "HSE06-D3(BJ)": 9.8, "rev-vdW-DF2": 9.8, "RPBE": 9.6}, "spread_in_decades": 0.5}]}, {"of": "Backwards from the path's end over saddle 1.", "rates": [{"celsius": 400, "log10_per_second": {"r²SCAN+rVV10": 8.5, "HSE06-D3(BJ)": 8.0, "rev-vdW-DF2": 9.4, "RPBE": 10.3}, "spread_in_decades": 1.4}, {"celsius": 600, "log10_per_second": {"r²SCAN+rVV10": 9.7, "HSE06-D3(BJ)": 9.3, "rev-vdW-DF2": 10.4, "RPBE": 11.0}, "spread_in_decades": 1.1}, {"celsius": 800, "log10_per_second": {"r²SCAN+rVV10": 10.4, "HSE06-D3(BJ)": 10.1, "rev-vdW-DF2": 11.0, "RPBE": 11.5}, "spread_in_decades": 0.9}, {"celsius": 1000, "log10_per_second": {"r²SCAN+rVV10": 11.0, "HSE06-D3(BJ)": 10.7, "rev-vdW-DF2": 11.5, "RPBE": 11.9}, "spread_in_decades": 0.8}]}]}, "notes": ["Where two minima follow each other on the path, the saddle between them wasn't located. They can differ in conformation or in bonding.", "HSE06-D3(BJ)'s values are less sure, since the program warned of the surface before the step, saddle 1, saddle 2 and the path's end (dispersion reference change)."], "states": {"about": "All of these are r²SCAN+rVV10's, unless a key names another method. An atom's number is its place in the cell, and a bonded neighbour is any atom within about 1.3 times the sum of the covalent radii, which at a saddle can be a mere contact. Energies count from the surface before the step, with any arriving gas far away. An imaginary wavenumber is from DFT's curvature along a direction that the optimiser's model gave, so its size is a lower limit. Stiff vibrations are the harmonic ones above 1300 cm⁻¹, of the atoms around the reacting bonds alone. Bader's charges are left out where their basins were doubtful, and on a slab with covalent bonds between like atoms, where their signs can mislead. Löwdin's are on another scale, and are too positive by the electrons that their orbitals miss, as their mean shows. Atoms' moments are Hirshfeld's. A slab's gap and edges are those of the whole thin slab at its k-points, surface states and underside included, so they aren't the material's own. Those points omit Γ, so they can overstate even the slab's gap, and serve only to compare states. The dipole is the whole cell's, and is positive where its positive end is on top.", "in_order": [{"state": "the surface before the step", "is": "a minimum", "energy_eV": 0.0, "lengths_Å": {"H148–Si7": 4.37, "Ge146–Si12": 4.14, "Ge146–H148": 1.53, "Si11–Si12": 2.4}, "stiff_vibrations_per_cm": [2098, 2131, 2142, 2162], "bonded_neighbours_Å": {"Si7": "Si19 2.30, Si23 2.31, Si8 2.33", "Si11": "Si23 2.33, Si27 2.33, Si12 2.40, Ge146 2.37", "Si12": "H145 1.49, Si24 2.33, Si28 2.33, Si11 2.40", "Ge146": "H148 1.53, H149 1.53, H147 1.53, Si11 2.37", "H148": "Ge146 1.53"}, "loewdin_charges_e": {"Si7": 0.25, "Si11": 0.06, "Si12": 0.16, "Ge146": 0.27, "H148": -0.02, "mean of all atoms": 0.04}, "gap_eV": {"r²SCAN+rVV10": 0.91, "HSE06-D3(BJ)": 1.32}, "band_edges_from_the_vacuum_eV": {"r²SCAN+rVV10": {"highest_filled": -5.37, "lowest_empty": -4.46}, "HSE06-D3(BJ)": {"highest_filled": -5.57, "lowest_empty": -4.25}}, "dipole_e_Å": -0.18}, {"state": "the path's start", "is": "a minimum", "energy_eV": 0.18, "lengths_Å": {"H148–Si7": 4.07, "Ge146–Si12": 4.1, "Ge146–H148": 1.52, "Si11–Si12": 2.39}}, {"state": "saddle 1", "is": "a saddle", "energy_eV": 0.71, "lengths_Å": {"H148–Si7": 1.67, "Ge146–Si12": 4.0, "Ge146–H148": 1.97, "Si11–Si12": 2.39}, "angles_deg": {"Ge146–H148–Si7": 138, "H148–Ge146–Si12": 87, "Si11–Si12–Ge146": 32}, "imaginary_wavenumber_per_cm": 775, "stiff_vibrations_per_cm": [2063, 2102, 2163], "bonded_neighbours_Å": {"Si7": "H148 1.67, Si23 2.32, Si19 2.35, Si8 2.37", "Si11": "Si23 2.34, Si27 2.35, Si12 2.39, Ge146 2.36", "Si12": "H145 1.49, Si24 2.33, Si28 2.33, Si11 2.39", "Ge146": "H149 1.53, H147 1.53, Si11 2.36", "H148": "Si7 1.67"}, "loewdin_charges_e": {"Si7": 0.1, "Si11": 0.04, "Si12": 0.17, "Ge146": 0.24, "H148": -0.05, "mean of all atoms": 0.04}, "moments_muB": {"cell": 0.0, "Si8": -0.54, "Ge146": 0.38, "Si7": 0.17}, "gap_eV": {"r²SCAN+rVV10": 0.51, "HSE06-D3(BJ)": 0.8}, "dipole_e_Å": -0.08}, {"state": "intermediate 1", "is": "a minimum", "energy_eV": 0.27, "lengths_Å": {"H148–Si7": 1.49, "Ge146–Si12": 4.13, "Ge146–H148": 3.84, "Si11–Si12": 2.4}}, {"state": "intermediate 2", "is": "a minimum", "energy_eV": 0.52, "lengths_Å": {"H148–Si7": 1.5, "Ge146–Si12": 2.71, "Ge146–H148": 4.03, "Si11–Si12": 2.4}, "other_bonds_since_the_reactants": "H145–Ge146 formed"}, {"state": "saddle 2", "is": "a saddle", "energy_eV": 0.6, "lengths_Å": {"H148–Si7": 1.5, "Ge146–Si12": 2.66, "Ge146–H148": 3.99, "Si11–Si12": 2.82}, "angles_deg": {"Ge146–H148–Si7": 88, "H148–Ge146–Si12": 99, "Si11–Si12–Ge146": 48}, "imaginary_wavenumber_per_cm": 124, "stiff_vibrations_per_cm": [2076, 2137, 2140, 2171], "bonded_neighbours_Å": {"Si7": "H148 1.50, Si23 2.33, Si19 2.34, Si8 2.43", "Si11": "Ge146 2.24, Si27 2.30, Si23 2.31, Si12 2.82", "Si12": "H145 1.51, Si28 2.32, Si24 2.33, Si11 2.82, Ge146 2.66", "Ge146": "H147 1.52, H149 1.52, Si11 2.24, Si12 2.66", "H148": "Si7 1.50"}, "loewdin_charges_e": {"Si7": 0.15, "Si11": 0.2, "Si12": 0.15, "Ge146": 0.3, "H148": -0.05, "mean of all atoms": 0.04}, "gap_eV": {"r²SCAN+rVV10": 0.79, "HSE06-D3(BJ)": 1.17}, "dipole_e_Å": 0.03}, {"state": "the path's end", "is": "a minimum", "energy_eV": -0.04, "lengths_Å": {"H148–Si7": 1.49, "Ge146–Si12": 2.38, "Ge146–H148": 4.14, "Si11–Si12": 3.73}, "stiff_vibrations_per_cm": [2095, 2114, 2118, 2167], "bonded_neighbours_Å": {"Si7": "H148 1.49, Si19 2.33, Si23 2.33, Si8 2.39", "Si11": "Si27 2.31, Si23 2.31, Ge146 2.36", "Si12": "H145 1.50, Si24 2.33, Si28 2.33, Ge146 2.38", "Ge146": "H149 1.53, H147 1.53, Si11 2.36, Si12 2.38", "H148": "Si7 1.49"}, "loewdin_charges_e": {"Si7": 0.17, "Si11": 0.05, "Si12": 0.18, "Ge146": 0.14, "H148": -0.04, "mean of all atoms": 0.04}, "moments_muB": {"cell": 0.0, "Si8": 0.58, "Si11": -0.56}, "gap_eV": {"r²SCAN+rVV10": 0.85, "HSE06-D3(BJ)": 1.22}, "dipole_e_Å": -0.13}]}, "structures": {"about": "Positions in Å of the reacting groups and the atoms that hold them, with the vacuum along +z. The slab is periodic in its plane, so two bonded atoms may be printed a cell apart. The minima and saddles are r²SCAN+rVV10's.", "the path's start": "Si7 8.15 3.71 15.06; Si8 10.46 3.73 15.13; Si11 8.14 7.48 15.23; Si12 10.54 7.49 15.22; Si19 7.55 1.75 13.99; Si23 7.55 5.64 13.93; Si24 11.10 5.62 13.95; Si27 7.55 9.30 13.90; Si28 11.08 9.39 13.98; H145 11.09 7.48 16.60; Ge146 7.01 7.53 17.31; H147 5.51 7.61 17.03; H148 7.29 6.26 18.12; H149 7.42 8.75 18.13", "saddle 1": "Si7 8.08 3.80 15.17; Si8 10.45 3.76 15.15; Si11 8.15 7.38 15.20; Si12 10.54 7.46 15.20; Si19 7.54 1.81 14.05; Si23 7.60 5.61 13.79; Si24 11.12 5.60 13.92; Si27 7.51 9.28 13.98; Si28 11.07 9.39 13.99; H145 11.09 7.42 16.58; Ge146 7.21 6.42 17.14; H147 5.67 6.39 17.11; H148 7.58 4.58 16.56; H149 7.70 6.81 18.54", "saddle 2": "Si7 8.26 3.70 15.26; Si8 10.67 3.74 15.58; Si11 7.97 7.46 15.02; Si12 10.80 7.44 15.10; Si19 7.59 1.85 14.00; Si23 7.58 5.47 13.91; Si24 11.07 5.43 13.97; Si27 7.55 9.40 13.86; Si28 11.08 9.45 13.95; H145 11.58 7.46 16.39; Ge146 8.97 7.45 17.03; H147 9.32 6.16 17.75; H148 7.52 3.77 16.56; H149 9.32 8.73 17.78", "the path's end": "Si7 8.07 3.71 15.20; Si8 10.46 3.73 15.16; Si11 7.49 7.45 15.31; Si12 11.22 7.48 15.33; Si19 7.55 1.79 13.98; Si23 7.49 5.59 13.95; Si24 11.15 5.60 13.96; Si27 7.49 9.30 13.93; Si28 11.12 9.38 13.99; H145 12.49 7.47 16.12; Ge146 9.34 7.44 16.79; H147 9.32 6.16 17.64; H148 7.53 3.72 16.59; H149 9.32 8.65 17.72"}, "notes_on_the_results": {"doubts": ["A further relaxation, which began with an unpaired electron on each lone dangling bond, lowered the path's end by 0.34 eV in r²SCAN+rVV10, and the values use that form. The way to it wasn't calculated, and any other state with two such bonds may be too high by about as much.", "In at least one state a bare dimer is flat, with opposed spins, where the clean face's are buckled. ", "The program warned of the lowest product in HSE06-D3(BJ) (dispersion reference change)."]}, "run_times": ["relaxations with the learned potential PET-MAD and D3(BJ) (149 atoms): 70 s on 8 vCPUs (AMD EPYC).", "r²SCAN+rVV10 relaxation in our DFT code, with the learned potential PET-MAD choosing the steps, 10 runs (149 to 151 atoms): 61 to 483 s each on 16 vCPUs (AMD EPYC, Intel Xeon).", "r²SCAN+rVV10 single point in our DFT code, with a search for lower electronic states, 23 runs (149 atoms): 145 to 2,175 s each on 16 vCPUs (AMD EPYC, Intel Xeon, Intel Xeon Platinum 8488C).", "search for the step's paths with the learned potential PET-MAD and D3(BJ) (149 atoms): 3,962 s on 16 vCPUs (AMD EPYC).", "r²SCAN+rVV10 search for saddles and their ends in our DFT code, with the learned potential PET-MAD choosing the steps, 2 runs (149 atoms): 3,448 to 26,601 s each on 16 vCPUs (AMD EPYC).", "rev-vdW-DF2 single point in our DFT code, with a search for lower electronic states, 2 runs (149 atoms): 67 to 93 s each on 16 vCPUs (AMD EPYC, Intel Xeon).", "RPBE single point in our DFT code, with a search for lower electronic states, 2 runs (149 atoms): 51 to 140 s each on 16 vCPUs (AMD EPYC, Intel Xeon).", "HSE06-D3(BJ) single point in our DFT code, with a search for lower electronic states (149 atoms): 819 s on 16 vCPUs (Intel Xeon).", "rev-vdW-DF2 single points on 3 structures in our DFT code, with a search for lower electronic states (149 atoms): 482 s on 16 vCPUs (AMD EPYC).", "RPBE single points on 3 structures in our DFT code, with a search for lower electronic states (149 atoms): 298 s on 16 vCPUs (AMD EPYC).", "HSE06-D3(BJ) single points on 3 structures in our DFT code, with a search for lower electronic states (149 atoms): 5,206 s on 16 vCPUs (Intel Xeon).", "r²SCAN+rVV10 force constants by finite differences in our DFT code, 4 runs (149 atoms): 802 to 9,153 s each on 16 vCPUs (AMD EPYC, Intel Xeon).", "search for the lowest product with the learned potential PET-MAD and D3(BJ) (149 atoms): 686 s on 16 vCPUs (AMD EPYC).", "HSE06-D3(BJ) single point in our DFT code, with a search for lower electronic states (149 atoms): 32 s on one H100."]}